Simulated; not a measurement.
{"formula": "RhSb3", "space_group": "Im-3", "property": "the elastic constants, and the bulk, shear and Young's moduli, in HSE06+D3", "method": {"name": "small strains in HSE06, starting from the crystal as relaxed in HSE06+D3", "program": "dft", "run_in": "HSE06+D3", "as_run": ["The DFT code strained the relaxed crystal in HSE06+D3. Its stresses are corrected for a coarse k-mesh by runs of r²SCAN+rVV10. r²SCAN has next to no gap there, so that correction is rough. In our tests on six metals, a third fewer k-points along each axis of the coarse mesh moved the bulk modulus by up to 1% and the shear modulus by up to 17%."], "in_general": "The crystal is relaxed in HSE06, with D3 dispersion if its ground state is in HSE06+D3 or has layers, chains or molecules, and strained slightly along each independent direction, in its magnetic order. Each cell's atoms are relaxed on a coarse k-mesh, and r²SCAN's change of stress on a fine one corrects for that, except in magnetic, correlated or nearly gapless insulators. The moduli are Hill's means at 0 K. The DFT code relaxes the crystal and each strained cell's atoms, and gives the stresses. Our own scripts combine them and fit the constants."}, "structure": {"cell": {"a": 9.121}, "sites": [["Rh", "8c", 0.25, 0.25, 0.25], ["Sb", "24g", 0, 0.154, 0.3401]], "relaxed_in": "HSE06+D3", "starting_structure": "a measured one from the Crystallography Open Database"}, "values": {"bulk_modulus_in_HSE06+D3_in_GPa": 116, "shear_modulus_in_HSE06+D3_in_GPa": 68, "Young's_modulus_in_HSE06+D3_in_GPa": 170}, "notes_on_the_results": {"notes": ["The DFT code strained the relaxed crystal in HSE06+D3. Its stresses are corrected for a coarse k-mesh by runs of r²SCAN+rVV10. r²SCAN has next to no gap there, so that correction is rough. In our tests on six metals, a third fewer k-points along each axis of the coarse mesh moved the bulk modulus by up to 1% and the shear modulus by up to 17%.", "Elastic constants in GPa (atoms relaxed under strains of about 2%): C₁₁ = 229, C₁₂ = 60.2, C₄₄ = 58.3.", "A polycrystal, by Hill's mean: bulk modulus 116 GPa, shear modulus 67.6 GPa, Young's modulus 170 GPa, Poisson's ratio 0.26.", "Held at HSE06+D3's lattice and not its own, and with its atoms relaxed, r²SCAN+rVV10 gives a bulk modulus of 129 GPa and a shear modulus of 65.4 GPa."]}, "run_times": {"this_calculation": ["r²SCAN+rVV10 relaxation in a fixed cell for the elastic constants, 3 runs (16 atoms, 8×8×8 k-mesh): from 25 s (3 steps) to 3.1 min (6 steps) on 16 vCPUs (AMD EPYC), summing to 5.8 min.", "HSE06+D3 relaxation in a fixed cell for the elastic constants, 2 runs (16 atoms, 3×3×3 k-mesh, 3 steps): 3.1 to 6.5 min each on 16 vCPUs.", "r²SCAN+rVV10 single point for the elastic constants, 2 runs (16 atoms, 3×3×3 k-mesh): 40 to 42 s each on 4 vCPUs (Intel Xeon).", "r²SCAN+rVV10 single point for the elastic constants, 2 runs (16 atoms, 8×8×8 k-mesh): 29 to 53 s each on 16 vCPUs.", "Together these used 4.6 vCPU-hours."]}}